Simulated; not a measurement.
{"formula": "RbAlBP2O8(OH)", "space_group": "P2_1/c", "property": "effective masses", "method": {"name": "r²SCAN without spin–orbit coupling or phonons, as the bare bands' conductivity masses, averaged over each edge's carriers at 300 K", "program": "The DFT code and BoltzTraP2 26.3.1", "known_error": "We have no test on bands as narrow as its holes', whose masses depend strongly on the functional, and whose real carriers often hop as small polarons, while in our tests the electrons' masses of 12 semiconductors were 8% off HSE06's."}, "notes": ["A carrier's mass is the harmonic mean over directions.", "The distance to the next band is the least at one k-point, among the states within 0.1 eV of the edge.", "Values are capped at 50 mₑ. A heavier mass is only rough, and the interpolation's noise can make it far too light.", "Coordinates of k are in the reciprocal axes of the conventional cell.", "The remaining notes are on the crystal's structure and ground state.", "The gap in r²SCAN is typically 20 to 30% too narrow, by our tests."], "values": {"electron_mass_mₑ": 0.61, "electron_masses_by_direction_mₑ": {"at 10° from [10−1]": 0.57, "along b": 0.62, "at 11° from [101]": 0.63}, "electron_density_of_states_mass_mₑ": 0.59, "effective_density_of_conduction_states_at_300_K_per_cm3": 1.2e+19, "conduction_bottom_at": "Γ", "distance_to_the_next_conduction_band_eV": 1.04, "hole_mass_mₑ": 6.2, "hole_masses_by_direction_mₑ": {"along c": 2.2, "along b": "over 50", "normal to the bc plane": "over 50"}, "hole_density_of_states_mass_mₑ": 12, "effective_density_of_valence_states_at_300_K_per_cm3": 9.9e+20, "valence_top_at": "zone-boundary point k = (0.5, 0, 0)", "distance_to_the_next_valence_band_eV": 0.0}, "structure": {"cell": {"a": 9.281, "b": 8.411, "c": 9.417, "beta": 103.74}, "sites": [["Rb", "4e", 0.19, 0.1078, 0.0608], ["Al", "4e", 0.2016, 0.6532, 0.9322], ["H", "4e", 0.3907, 0.0639, 0.5004], ["B", "4e", 0.3351, 0.0514, 0.7001], ["P", "4e", 0.0704, 0.565, 0.2056], ["P", "4e", 0.414, 0.7639, 0.2231], ["O", "4e", 0.0789, 0.5132, 0.8049], ["O", "4e", 0.0809, 0.6541, 0.0677], ["O", "4e", 0.1029, 0.6698, 0.3416], ["O", "4e", 0.1909, 0.0717, 0.7339], ["O", "4e", 0.3061, 0.0369, 0.5382], ["O", "4e", 0.3432, 0.6304, 0.8179], ["O", "4e", 0.3422, 0.719, 0.5622], ["O", "4e", 0.4176, 0.1961, 0.7491], ["O", "4e", 0.4162, 0.5872, 0.2727]], "relaxed_in": "r²SCAN", "starting_structure": "a measured one from the Crystallography Open Database"}, "ground_state": {"method": "r²SCAN", "program": "dft", "energy_above_hull_meV_per_atom": 0, "magnetic_order": "none"}, "notes_on_the_results": {"notes": ["The valence band comes within 0.02 eV of its top at Γ too.", "Holes, whose edge lies at the zone-boundary point k = (0.5, 0, 0): 2.19 mₑ along c, 63 along b and 94 normal to the bc plane, with a harmonic mean of 6.22. Their band comes within 0.02 eV of that edge at Γ, where the gap counts as direct. Their density-of-states mass, with all bands and valleys, is 11.6 mₑ. At the edge's own wavevector, the next band lies 0.05 eV lower. Among the states within 0.1 eV of the edge, that vertical distance falls to zero."]}, "run_times": {"this_property": ["r²SCAN single point with band energies, 5 runs (60 atoms, 18 k-points): from 19 s (bands at 28 k-points) to 93 s (bands at 320 k-points) on 16 vCPUs (AMD EPYC), summing to 5.8 min.", "BoltzTraP2, band interpolation and Boltzmann transport (60 atoms, 11 bands, 354 irreducible k-points): 6 s on 4 vCPUs (Intel Xeon).", "Together these used 94 vCPU-minutes."]}}